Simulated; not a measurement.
{"formula": "Nb3AuGa2", "space_group": "Cmmm", "property": "orbital make-up of the electronic states", "method": {"name": "r²SCAN, with Löwdin's projections of the states", "program": "our DFT code", "known_error": "In our tests on 61 crystals, our DFT code and VASP agreed within 0.05 eV on a centre and 1 point on a share nine times in ten, but another choice of orbitals often changes a share by 10 to 60% of itself, and typically moves a centre by 0.1 eV, or by 0.3 for an early metal's d and 0.7 for a metal's p."}, "notes": ["Our DFT code projects the states on free atoms' orbitals, made orthogonal by Löwdin's method, and our own script averages over energy, so counts and shares are approximate.", "A shell's centre is the mean energy of the middle 80% of its filled states, over all its element's atoms, and its marks are the means around their 10% and 90% points. Its count includes its share of the bonds, so a formally empty shell has one too.", "Energies are from the Fermi level, and states are counted down to −12 eV, or −17 for Nb 4d, Ga 4s and Ga 4p. A shell may have gaps between its marks, so its centre is a mean and needn't be a level. Weight in a distant band can pull a mark far out, and the centre too.", "Densities of states are of both spins, and are converged to about 5%, except beside narrow peaks and in dips. Those at the Fermi level are averaged over about 0.1 eV, so beside a steep edge they take in its tail.", "The rest of the states lies in shells that aren't named, such as most elements' outer s, or in no orbital, as between the atoms. Most metals' empty p shells aren't projected on, so their neighbours' counts and shares take in part of that weight.", "These states are calculated without spin–orbit coupling, which would split Au 5d."], "structure": {"cell": {"a": 4.07, "b": 11.577, "c": 4.258}, "sites": [["Nb", "2a", 0, 0, 0], ["Nb", "4i", 0, 0.3301, 0], ["Au", "2c", 0.5, 0, 0.5], ["Ga", "4j", 0, 0.1635, 0.5]], "relaxed_in": "r²SCAN", "starting_structure": "a calculated one from the Alexandria database"}, "values": {"filled_shells": {"Nb 4d": {"electrons_per_atom": 4.3, "centre_eV": -2.2, "lower_mark_eV": -5.7, "upper_mark_eV": -0.4}, "Au 5d": {"electrons_per_atom": 9.4, "centre_eV": -5.44, "lower_mark_eV": -6.3, "upper_mark_eV": -3.4}, "Ga 4s": {"electrons_per_atom": 1.1, "centre_eV": -7.2, "lower_mark_eV": -9.3, "upper_mark_eV": -2.9}, "Ga 4p": {"electrons_per_atom": 2.3, "centre_eV": -3.36, "lower_mark_eV": -7.1, "upper_mark_eV": -0.9}}, "states_at_the_fermi_level_per_eV_per_atom": 0.39, "mean_states_per_eV_per_atom_in_ranges_from_the_fermi_level": {"−1.5 to 0 eV": 0.72, "−0.3 to 0 eV": 0.49, "0 to 0.3 eV": 0.36, "0 to 1.5 eV": 0.5}, "shares_at_the_fermi_level_percent": {"Nb 4d": 82, "Ga 4p": 9, "Au 5d": 4, "Ga 4s": 1, "the rest": 4}, "states_at_the_fermi_level_per_eV_per_atom_of_its_element": {"Nb 4d": 0.63, "Au 5d": 0.1, "Ga 4s": 0.012, "Ga 4p": 0.099}}, "ground_state": {"method": "r²SCAN", "program": "our DFT code", "energy_above_hull_meV_per_atom": 85, "magnetic_order": "none"}, "notes_on_the_results": {"notes": ["Within 1.5 eV of the Fermi level the density of states, per eV and atom and averaged over about 0.1 eV, is highest (1.04) at −0.55 eV. It stays above half of that from −0.93 to −0.18 eV. Within 1.5 eV of the Fermi level it is lowest (0.33) at +0.40 eV."]}, "run_times": {"this_property": ["Our DFT code, r²SCAN single point with density of states (6 atoms, 648 k-points, 4,624-point k-mesh for the density of states): 19 s on 16 vCPUs (AMD EPYC)."]}}